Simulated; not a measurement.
{"formula": "Ru2B3", "space_group": "P6_3/mmc", "property": "Seebeck coefficient against doping and temperature", "of": {"carriers": "holes"}, "method": {"name": "Boltzmann equation at a constant relaxation time, on HSE06's bands with spin–orbit coupling, as our own script fitted them to its levels and r²SCAN's", "program": "The DFT code and BoltzTraP2 26.3.1", "known_error": "In our tests on five undoped semimetals at 300 K, it had the wrong sign in two, and missed the measured coefficients by 8 to 79 μV/K, while it gave another, Fe₂VAl, a false gap of about 1 eV. In later tests with the DFT code on ScAs and WSi₂, whose bands overlap by over 1 eV, it had the right signs, and missed their small coefficients by up to 7 μV/K. Our only test on a doped crystal whose bands overlap by over 0.1 eV in r²SCAN was Cu₃SbSe₄, which is really a semiconductor, and there it missed measured coefficients by up to 370 μV/K."}, "notes": ["Each mass is that of one parabolic band with as many holes and the same conductivity or Seebeck coefficient. Those are of the holes alone, and count the undoped crystal's own among them. The Seebeck mass is null where no such band was found.", "The values without an axis are for grains of all orientations side by side.", "While one sign of carrier conducts, the coefficient depends on how the relaxation time changes with energy, and not on its length. The second set of values has scattering in proportion to the density of states, which in doped crystals missed measurements by more, nearly always falling short, and sometimes had the wrong sign. Among undoped semimetals it had the measured sign in CoSi, NbP, NbAs, TaAs and ScAs, but on r²SCAN's bands not in Fe₂VAl.", "Doping only moves the Fermi level in the static crystal's bands, which is crude at 10²¹ per cm³. Phonon drag and polarons are left out, and whether the crystal can be so doped or so heated isn't calculated."], "caution": "Some of these results are doubtful; see the notes after them.", "structure": {"cell": {"a": 2.91, "c": 12.758}, "sites": [["Ru", "4f", "1/3", "2/3", 0.6399], ["B", "2c", "1/3", "2/3", 0.25], ["B", "4f", "1/3", "2/3", 0.0309]], "relaxed_in": "r²SCAN", "starting_structure": "a measured one from the Crystallography Open Database"}, "values": {"seebeck_coefficient_microvolt_per_K": null}, "ground_state": {"method": "r²SCAN", "program": "dft", "energy_above_hull_meV_per_atom": 0, "magnetic_order": "none"}, "notes_on_the_results": {"notes": ["The fit to HSE06's levels misses by more than our check allows. So the figures are only a guide, and aren't counted as this crystal's values.", "The bands are r²SCAN's, corrected by a fit to HSE06's own levels at 71 k-points. Near the edges the fit misses a point that is left out of it by about 44 meV, on average.", "The bands have an overlap of 3.26 eV, against an overlap of 2.61 eV in r²SCAN with spin–orbit coupling. A narrow gap or an overlap can change much with the method, and these results with it. HSE06 was made self-consistent on a thin k-mesh, which can widen a narrow gap by about 0.05 eV.", "Within 0.3 eV of their top, the valence bands have maxima at a point near k = (0.38, 0.24, 0) (6 valleys) and at a point near k = (0.32, 0.19, 0.5) (6 valleys). Here k is in the reciprocal axes of the conventional cell. Near the valence band's top the fit misses one of HSE06's own levels by 74 meV, so a valley there may be only the fit's, and the holes' masses and coefficients may be well off. Valleys with a barrier of under 15 meV between them count as one.", "BoltzTraP2 interpolated the bands from 776 k-points that symmetry leaves distinct, and misses further points in and around the overlap by about 12 meV.", "If the real crystal has a gap, even HSE06 may leave it too narrow or closed, since the structure was relaxed without one, which can move the bonds that set it.", "The undoped crystal's own electrons and holes change the coefficient by 10 μV/K or more up to 10²¹ per cm³ at 300 K, up to 10²¹ at 600 K and up to 10²¹ at 900 K, and the second set's often at heavier doping and lower temperature too. Those values hang on the overlap, and on giving electrons and holes the same relaxation time.", "The undoped values hang on the overlap, and the coefficient above all on the assumption that electrons and holes have the same relaxation time. At 600 and 900 K the two sets disagree even in its sign, so the bands alone don't settle it.", "The highest power factor is sought among the dopings of 10¹⁷ to 10²¹ per cm³ that give the coefficient the carriers' own sign, and leave the Fermi level within 0.5 eV of the overlap. At 300, 600 and 900 K it is still rising at one of those limits. At 300, 600 and 900 K its coefficient is under 100 μV/K in size, so the carriers' own conduction of heat would leave a poor thermoelectric."]}, "run_times": {"this_property": ["r²SCAN+SOC single point with band energies, 10 runs (10 atoms, 784 k-points): from 9 s (bands at 14 k-points) to 19 s (bands at 124 k-points) on 16 vCPUs (AMD EPYC), summing to 2.3 min.", "Gaussian-process model of a hybrid's correction to the bands, 5 runs: 2 s each on 4 vCPUs (Intel Xeon), summing to 10 s.", "HSE06+SOC single point with band energies, 4 runs (10 atoms, 72 k-points, light settings): from 3.6 min (bands at 13 k-points) to 5.1 min (bands at 18 k-points) on 16 vCPUs (AMD EPYC), summing to 17 min.", "BoltzTraP2, band interpolation and Boltzmann transport (10 atoms, 16 bands, 776 irreducible k-points): 60 s on 4 vCPUs (Intel Xeon).", "BoltzTraP2, band interpolation and search for valleys (10 atoms, 16 bands, 776 irreducible k-points): 40 s on 4 vCPUs (Intel Xeon).", "Together these used 5.2 vCPU-hours."]}}